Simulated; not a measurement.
{"formula": "AlF3", "space_group": "Pm-3m", "property": "quasiparticle band gap", "method": {"name": "G₀W₀ from r²SCAN, without phonons or spin–orbit coupling", "program": "dft", "known_error": "In our tests on 11 crystals to which it gave over 7 eV, G₀W₀ from r²SCAN missed the measured band gap by 0.45 eV on average and by up to 0.9, and was too wide in all five oxides and too narrow in three of four fluorides."}, "notes": ["Excitons absorb light below this gap: in our calculations on halides by 0.1 eV in a network with a narrow gap, as in PbI₂, and by 0.5 to 2.3 eV where the gap is wide or the complexes are separate, as in NaCl, LiF and Cs₂TiBr₆.", "The DFT code gives the quasiparticle levels, and our own scripts extrapolate them in plane waves and k-points and interpolate them onto a denser mesh of k-points.", "The remaining notes are on the crystal's structure and ground state.", "A real form can lie above another if it is made at high pressure or temperature. DFT can also misrank two forms, as r²SCAN puts rutile above anatase, and hcp Co above bcc."], "structure": {"cell": {"a": 3.596}, "sites": [["Al", "1a", 0, 0, 0], ["F", "3d", 0.5, 0, 0]], "relaxed_in": "r²SCAN", "starting_structure": "a calculated one from the Materials Project"}, "values": {"band_gap_eV": 13.37, "gap_type": "indirect", "valence_top_at": "R", "conduction_bottom_at": "Γ", "least_direct_gap_eV": 14.24, "least_direct_gap_at": "Γ", "numerical_error_eV": 0.09, "quasiparticle_weight_at_valence_top": 0.85, "quasiparticle_weight_at_conduction_bottom": 0.91, "gap_between_the_same_states_in_r²SCAN_eV": 8.66, "gap_between_the_same_states_with_bare_exchange_eV": 20.4}, "measured": ["Measured on AlF3 (R-3c): band gap 11.0 eV (approximate value)."], "ground_state": {"method": "r²SCAN", "program": "dft", "energy_above_hull_meV_per_atom": 10, "band_gap_eV": 8.66, "magnetic_order": "none"}, "notes_on_the_results": {"notes": ["On 128 k-points, with the screening and the empty bands cut off at 100 eV, G₀W₀'s gap is an unconverged 12.58 eV. Extrapolating the mesh, from 64 and 128 points, changes that by −0.01 eV. Extrapolating the basis, by runs with harder PAW files and cutoffs of up to 600 eV on a coarser mesh, changes it by +0.80 eV. The numerical error is about ±0.09 eV, mostly from the basis.", "Leaving out phonons usually makes so wide a gap wider than the real one, but G₀W₀ itself can fall short here, and the two errors then partly cancel: against measured gaps with the phonons' narrowing removed, G₀W₀ from r²SCAN was 0.3 eV too narrow in MgO and 0.9 in LiF.", "The remaining notes are on the crystal's structure and ground state.", "The crystal lies 10 meV per atom above another structure of this formula, a measured one (COD 1000467) in space group R-3c."]}, "run_times": {"this_property": ["G₀W₀@r²SCAN quasiparticle energies with their ground state, 6 runs (4 atoms): from 5 s (16 k-points, 118 bands, 100 eV screening cutoff) to 84 s (16 k-points, 1,567 bands, 600 eV screening cutoff) on 4 vCPUs (AMD EPYC), summing to 2.3 min."]}}